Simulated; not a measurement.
{"formula": "Y2MgRu2", "space_group": "Immm", "property": "plasma frequency and Fermi velocity", "method": {"name": "r²SCAN", "program": "The DFT code and BoltzTraP2 26.3.1", "known_error": "In our tests on 28 metals, its plasma frequencies missed the measured ones by 13% in the median and were mostly too high, most of all in the magnets Fe and FeSn, at 1.7 and 2.6 times the measured."}, "notes": ["BoltzTraP2 interpolated the bands from 774 irreducible k-points. The sums over the Fermi surface are at 300 K, without spin–orbit coupling. The plasma frequency is Drude's, unscreened. All electrons are taken to have one mean free path λ, which isn't calculated. Correlations that make electrons heavier are left out.", "These are the figures of the magnetic order that is given, and can change much with that order."], "caution": "The crystal's structure or ground state is in some doubt; see the notes after the results.", "values": {"plasma_frequency_eV": 3.52, "rms_fermi_velocity_1e5_m_per_s": 3.86, "resistivity_times_mean_free_path_1e-16_ohm_m2": 16.5, "lowest_plasma_frequency_eV": 2.89, "highest_plasma_frequency_eV": 4.45, "resistivity_times_mean_free_path_along_best_axis_1e-16_ohm_m2": 11.0, "resistivity_times_mean_free_path_along_worst_axis_1e-16_ohm_m2": 23.2}, "structure": {"cell": {"a": 4.411, "b": 5.725, "c": 8.354}, "sites": [["Y", "4i", 0, 0, 0.2944], ["Mg", "2b", 0, 0.5, 0.5], ["Ru", "4g", 0, 0.2858, 0]], "relaxed_in": "r²SCAN", "starting_structure": "a calculated one from the Alexandria database"}, "ground_state": {"method": "r²SCAN", "program": "dft", "energy_above_hull_meV_per_atom": 20, "magnetic_order": "antiferromagnetic", "kind_of_order_is_decided_in_this_method": false}, "notes_on_the_results": {"notes": ["The plasma frequency is 4.45 eV along b, 3.00 along c and 2.89 along a, with a root mean square of 3.52. On their own k-mesh, these sums have 0.67 states per eV and atom at the Fermi level.", "The resistivity times λ is 11.0 × 10⁻¹⁶ Ω m² along b, 21.1 along c and 23.2 along a, with a harmonic mean of 16.5.", "The remaining notes are on the crystal's structure and ground state.", "The magnetic order is undecided, since the lowest states are too close to rank with confidence. DFT often gives a metal weak moments that the real one lacks, so this one's may not be real.", "The ground state leaves out spin–orbit coupling, which is strong on Ru, and can change or remove the moments, and with them the order and any gap."]}, "run_times": {"this_property": ["r²SCAN single point with band energies, 6 runs (10 atoms, 504 k-points, spin-polarised): from 26 s (bands at 104 k-points) to 50 s (bands at 387 k-points) on 16 vCPUs (AMD EPYC), summing to 4.0 min.", "BoltzTraP2, band interpolation and Boltzmann transport, 3 runs (10 atoms, 16 bands): from 5 s (104 irreducible k-points) to 7 s (774 irreducible k-points) on 4 vCPUs (AMD EPYC), summing to 18 s.", "Together these used 64 vCPU-minutes."]}}